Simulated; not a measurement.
{"formula": "KCaTmBr6", "space_group": "P-31c", "property": "Bader charges", "method": {"name": "r²SCAN+rVV10, with Bader's analysis of the density", "program": "our DFT code", "known_error": "In our tests on ten compounds of lanthanides with 4f in the core, our DFT code's charge on the lanthanide was 0.03 to 0.08 e higher than VASP's, and no other element's differed by more."}, "notes": ["A Bader charge is not an oxidation state: in a salt it's usually smaller, and in an alloy it also counts how the atoms share the space.", "Our own script averages the atoms' charges, and gives any maximum of the density on a bond between two like atoms of a non-metal or metalloid to those atoms.", "The remaining notes are on the crystal's structure and ground state.", "Tm is calculated as trivalent, with its 4f electrons held in the core, so their moment and levels are left out. Its PAW file is pslibrary's, regenerated with an added f projector that was set by agreement with VASP.", "Tm's empty 4f level may really lie below the conduction band, and narrow the gap.", "The gap in r²SCAN+rVV10 is usually too narrow, unless a real 4f level lies inside it."], "structure": {"cell": {"a": 7.293, "c": 13.608}, "sites": [["K", "2b", 0, 0, 0], ["Ca", "2c", "1/3", "2/3", 0.25], ["Tm", "2d", "2/3", "1/3", 0.25], ["Br", "12i", 0.0132, 0.3743, 0.6323]], "relaxed_in": "r²SCAN+rVV10", "starting_structure": "a calculated one from the Alexandria database"}, "values": {"mean_charges_e": {"K": 0.86, "Ca": 1.56, "Tm": 2.05, "Br": -0.75}, "mean_basin_volumes_Å3": {"K": 22.2, "Ca": 13.7, "Tm": 14.6, "Br": 42.7}}, "ground_state": {"method": "r²SCAN+rVV10", "program": "our DFT code", "energy_above_hull_meV_per_atom": 6, "magnetic_order_without_4f_moments": "none"}, "notes_on_the_results": {"notes": ["The basins leave out 2% of the cell, where the density is under 0.001 electrons per bohr³."]}, "run_times": {"this_property": ["Our DFT code, r²SCAN+rVV10 single point with Bader charges (18 atoms, 75 k-points): 7 s on 16 vCPUs (AMD EPYC)."]}}